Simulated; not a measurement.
{"formula": "C8H10N6O5", "space_group": "P2_1", "property": "orbital make-up of the electronic states", "method": {"name": "r²SCAN+rVV10, with Löwdin's projections of the states", "program": "our DFT code", "known_error": "In our tests on 61 crystals, our DFT code and VASP agreed within 0.05 eV on a centre and 1 point on a share nine times in ten, but another choice of orbitals often changes a share by 10 to 60% of itself, and typically moves a centre by 0.1 eV, or by 0.3 for an early metal's d and 0.7 for a metal's p."}, "notes": ["Our DFT code projects the states on free atoms' orbitals, made orthogonal by Löwdin's method, and our own script averages over energy, so counts and shares are approximate.", "A shell's centre is the mean energy of the middle 80% of its filled states, over all its element's atoms, and its marks are the means around their 10% and 90% points. Its count includes its share of the bonds, so a formally empty shell has one too.", "What a shell has below the lowest energy that is counted, as in the 2s bands of N, O and F, is left out, so its count can be short.", "Energies are from the valence-band top, and states are counted down to −12 eV. A shell may have gaps between its marks, so its centre is a mean and needn't be a level. Weight in a distant band can pull a mark far out, and the centre too.", "The shares of the highest filled and the lowest empty state are means over any states that are degenerate with them. Those within 0.3 eV can differ, since a flatter band nearby can outweigh that state.", "The rest of the states lies in shells that aren't named, such as most elements' outer s, or in no orbital, as between the atoms.", "The remaining notes are on the crystal's structure and ground state.", "In a crystal of molecules, the gap in r²SCAN+rVV10 was typically 35 to 45% narrower than by G₀W₀ in our tests."], "structure": {"cell": {"a": 6.612, "b": 12.936, "c": 7.07, "beta": 113.77}, "sites": [["C", "2a", 0.007, 0, 0.4493], ["C", "2a", 0.0363, 0.0832, 0.5773], ["C", "2a", 0.1785, 0.8368, 0.9262], ["C", "2a", 0.3551, 0.0049, 0.625], ["C", "2a", 0.3631, 0.1789, 0.0352], ["C", "2a", 0.3732, 0.1555, 0.8479], ["C", "2a", 0.3654, 0.7643, 0.9729], ["C", "2a", 0.4061, 0.4823, 0.2839], ["H", "2a", 0.0745, 0.6409, 0.4069], ["H", "2a", 0.0765, 0.8159, 0.009], ["H", "2a", 0.0771, 0.8374, 0.7607], ["H", "2a", 0.2402, 0.824, 0.4135], ["H", "2a", 0.24, 0.9151, -0.0252], ["H", "2a", 0.3125, 0.5429, 0.3198], ["H", "2a", 0.3435, 0.4753, 0.1161], ["H", "2a", 0.3782, 0.7448, 0.5772], ["H", "2a", 0.3789, 0.4093, 0.3466], ["H", "2a", 0.4024, 0.721, 0.2772], ["O", "2a", 0.0638, 0.0837, 0.0105], ["O", "2a", 0.1909, 0.3829, 0.7937], ["O", "2a", 0.2469, 0.1683, 0.295], ["O", "2a", 0.2919, 0.7516, 0.4268], ["O", "2a", 0.3668, 0.5088, 0.7216], ["N", "2a", 0.1957, 0.4617, 0.6978], ["N", "2a", 0.2015, 0.9528, 0.4787], ["N", "2a", 0.2161, 0.1411, 0.1188], ["N", "2a", 0.2592, 0.0858, 0.6904], ["N", "2a", 0.4539, 0.7107, 0.1538], ["N", "2a", 0.4734, 0.7456, 0.8553]], "relaxed_in": "r²SCAN+rVV10", "starting_structure": "a measured one from the Crystallography Open Database"}, "values": {"filled_shells": {"C 2p": {"electrons_per_atom": 2.6, "centre_eV": -5.0, "lower_mark_eV": -9.3, "upper_mark_eV": -0.7}, "H 1s": {"electrons_per_atom": 0.6, "centre_eV": -5.48, "lower_mark_eV": -9.6, "upper_mark_eV": -3.6}, "O 2p": {"electrons_per_atom": 4.5, "centre_eV": -3.32, "lower_mark_eV": -7.9, "upper_mark_eV": -1.1}, "N 2p": {"electrons_per_atom": 2.9, "centre_eV": -5.48, "lower_mark_eV": -9.6, "upper_mark_eV": -1.5}}, "shares_within_0.3_eV_of_the_valence_band_top_percent": {"C 2p": 67, "N 2p": 15, "O 2p": 13, "H 1s": 4, "the rest": 1}, "shares_within_0.3_eV_of_the_conduction_band_bottom_percent": {"O 2p": 44, "N 2p": 34, "C 2p": 19, "the rest": 3}, "shares_of_the_highest_filled_state_percent": {"C 2p": 68, "N 2p": 14, "O 2p": 13, "H 1s": 4, "the rest": 1}, "shares_of_the_lowest_empty_state_percent": {"O 2p": 43, "N 2p": 34, "C 2p": 19, "H 1s": 1, "the rest": 3}}, "ground_state": {"method": "r²SCAN+rVV10", "program": "our DFT code", "energy_above_hull_meV_per_atom": 392, "magnetic_order": "none"}, "notes_on_the_results": {"notes": ["The remaining notes are on the crystal's structure and ground state.", "Its volume ends 6% smaller than in the measured structure from which it began. The calculation leaves out thermal and zero-point expansion."]}, "run_times": {"this_property": ["Our DFT code, r²SCAN+rVV10 single point with density of states (58 atoms, 48 k-points, 405-point k-mesh for the density of states): 3.5 min on 16 vCPUs (Intel Xeon)."]}}